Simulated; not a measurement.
{"step": "AlH(N(CH3)3)* → Al(N(CH3)3)* + H*", "face": "Ni(111)", "about": "Part of a network of reactions for the thermal atomic layer deposition of Ni on itself. The slab was cut from the crystal at rev-vdW-DF2's lattice (a = 3.497 Å), and is 6.1 Å thick, with its lowest 50% of atoms held. It's a magnet in rev-vdW-DF2, with up to 0.7 μB on an atom, and the learned potentials that proposed its structures take no spin. In rev-vdW-DF2's tests of this slab with Cl, CO and an adatom, a finer k-mesh than the energies' moved an energy of adsorption by up to 0.01 eV (0.8%), a wider cell (where the site was the same) by 0.007 eV (0.4%), and more held layers by 0.01 eV (0.6%), where the percentages are of those energies' mean size. r²SCAN+rVV10 makes the clean slab a stronger magnet than rev-vdW-DF2 does (0.81 μB an atom against 0.65), and can stand apart on it: counted from CH₄ and H₂, it puts a C atom 0.48 eV higher, against at most 0.13 on the pure metals without spin.", "method": "Plane-wave PAW DFT in our DFT code. rev-vdW-DF2 made the structures and vibrations, from starts that learned potentials proposed, and r²SCAN+rVV10, optB88-vdW and RPBE are single points on those structures. optB88-vdW is close kin to rev-vdW-DF2, so their agreement shows little, and RPBE has no dispersion, so it binds large fragments too weakly. A star marks what is adsorbed. Each fragment is alone in its cell on a clean face, where a film that grows is crowded and rough. Energies are electronic, with no zero-point energy unless they say so. The slab is Ni64, with its lowest 32 atoms held, in a cell of 0.85 nm² by 25 Å, with a dipole correction. Its k-mesh is 2×2 shifted for structures and 3×3 shifted for energies, which are extrapolated from a Gaussian smearing of 0.2 eV. Each energy had a search for lower electronic states. rev-vdW-DF2's also tested for a magnet, and the other methods have spin only where it found one. Wavenumbers are with the slab held still, so by the reduced mass the stretch of a bond to one of its atoms is too low, by up to about half where that atom is much the lighter. Reactants and products are each at their lowest found, and apart, from runs that aren't among those timed here. Atoms count as bonded within 1.22 times the sum of their covalent radii plus 0.1 Å, and hollows of different stacking aren't told apart.", "search": "The learned potential PET-MAD began 18 scans and 40 guesses with the bonds half made, and refined the lowest, which it also tried at 24 other places. Another learned potential climbed from 32 copies of the lowest tops. DFT tried 3 of the lowest paths, and a lower one may exist. Moves between sites and conformers are taken to be faster than the step. One calculator jumped between all these structures, which is the likely cause of any warning on its trajectory's energy.", "known_errors": ["Against 15 barriers of small molecules on Ru, Rh, Ir and NiAl, derived from measurements (three are those of functionals that match molecular beams, one of them RPBE), the mean absolute error was 0.41 eV (46% of the mean size) in rev-vdW-DF2, 0.50 (55%) in r²SCAN+rVV10, 0.35 (39%) in optB88-vdW and 0.16 (18%) in RPBE. On average rev-vdW-DF2 put the 7 from the gas 0.56 eV (77%) too low, the 5 splittings on the surface 0.29 eV (31%) too low and the 3 recombinations 0.28 eV (22%) too high. In rev-vdW-DF2, 29 differences between them of over 0.2 eV (0.87 on average) were 58% off, and 86% had the right sign. So rev-vdW-DF2 missed our pass mark (0.2 eV and 25%, with differences under 50% off and 85% right in sign). RPBE met it. Trends between faces are barely tested. No measured case had a halogen, a precursor or a large ligand, or was on Mo or a silicide.", "In all 26 whole reactions that were checked against tabulated enthalpies (of metal halides, carbonyls and RuO₄), all four methods put the way from the gaseous precursor to the film too far uphill, by a mean 1.6 to 1.9 eV a molecule (47% to 57% of the mean size). Their spread doesn't show this error, and how it's shared among the steps is unknown.", "A random 162 steps were searched again on PET-MAD alone, about three times as hard and from another seed. In rev-vdW-DF2 its top was over 0.1 eV lower (about 14% of a typical barrier) in 24, and that much higher in 11. Only 10 of the lower ones were converged saddles that lead to the products, and those were at most 0.5 eV lower.", "As a test of the program alone, VASP made r²SCAN+rVV10 single points on the same structures for 1099 steps of smaller fragments without spin. Its barriers differed from our DFT code's by a mean 0.004 eV (0.6% of their mean size), and by at most 0.03."], "outcome": "The top is a saddle that was converged on DFT's forces, with a negative curvature along its mode. DFT relaxations from its two sides gave the structures before and after it. Those could stop at 0.05 eV/Å, so either may be a shelf and no true minimum.", "top_above_the_reactants_eV": {"rev-vdW-DF2": 0.01, "r²SCAN+rVV10": 0.03, "optB88-vdW": 0.03, "RPBE": 0.01, "range": "0.02 eV, of values near zero (0.02 eV without RPBE)"}, "reaction_energy_eV": {"rev-vdW-DF2": -0.28, "r²SCAN+rVV10": -0.21, "optB88-vdW": -0.25, "RPBE": -0.28, "range": "0.07 eV, 27% of their mean size (0.07 eV without RPBE)", "signs": "agree"}, "rates": {"about": "By transition-state theory, at kT/h over the highest in free energy of the top and the two sides, with no tunnelling, diffusion or count of equivalent paths. Where two fragments meet, a constant is per site, and is to be multiplied by both coverages. The adsorbate's atoms vibrate harmonically on a rigid slab, with imaginary modes and those under 50 cm⁻¹ raised to that, which understates the entropy of what is loosely bound.", "°C": [200, 300, 400], "forward": "In every method its free energy only falls, so it's at the theory's ceiling of kT/h, about 1e13 per s.", "backward": {"rev-vdW-DF2_zero_point_change_to_the_top_eV": -0.06, "rev-vdW-DF2_prefactor_over_the_top_at_300_°C_per_s": "2.2e+13", "log10_rate_constant_per_s": {"rev-vdW-DF2": [10.2, 10.8, 11.2], "r²SCAN+rVV10": [10.9, 11.4, 11.7], "optB88-vdW": [10.4, 11.0, 11.4], "RPBE": [10.2, 10.8, 11.2], "range": [0.7, 0.6, 0.5], "range_without_RPBE": [0.7, 0.6, 0.5]}}}, "in_rev-vdW-DF2": {"apart": {"AlH(N(CH3)3)*": "Al to 3 Ni; H to 1 Ni", "Al(N(CH3)3)*": "Al to 3 Ni", "H*": "H to 3 Ni"}, "along_the_path": {"before": {"eV_against_the_top_on_the_structures_mesh": -0.01, "parting_Al1–H15_Å": 1.89, "bonded": "Al to 3 Ni; H to 1 Ni"}, "top": {"eV_against_the_top_on_the_structures_mesh": 0.0, "parting_Al1–H15_Å": 2.09, "bonded": "Al to 3 Ni; H to 1 Ni"}, "after": {"eV_against_the_top_on_the_structures_mesh": -0.3, "parting_Al1–H15_Å": 3.2, "bonded": "Al to 3 Ni; H to 3 Ni"}}, "at_the_top": {"bonds_to_the_slab_Å": {"Al1–Ni(s)": [2.24, 2.26, 2.26], "H15–Ni(s)": [1.53]}, "own_bonds_Å": {"Al1–N6": 2.01, "C2–N6": 1.49, "N6–C7": 1.49, "N6–C11": 1.49}, "bader_charge_e": 1.44, "bader_charges_e": {"Al1": 1.79, "C2": 0.27, "N6": -1.17, "C7": 0.27, "C11": 0.27}, "work_function_eV": {"clean": 5.33, "with_it": 2.56}, "d_band_centre_of_the_bonded_atoms_when_clean_eV": -1.46, "moment_of_the_cell_μB": {"clean": 41.45, "with_it": 40.01}, "largest_move_of_a_slab_atom_Å": 0.1, "wavenumbers_cm-1": "354i 31 49 54 128 145 146 157 227 233 256 274 277 406 406 410 547 791 977 979 1037 1082 1083 1223 1226 1228 1394 1395 1424 1430 1432 1434 1452 1453 1462 1674 2927 2928 2933 3011 3012 3014 3036 3037 3039", "structure_Å": "Al1 0.00 0.00 1.66; C2 -1.12 0.71 4.19; H3 -1.16 1.73 3.77; H4 -1.08 0.76 5.29; H5 -2.02 0.17 3.88; N6 0.08 0.01 3.67; C7 1.32 0.74 4.06; H8 1.28 1.76 3.65; H9 2.19 0.23 3.63; H10 1.40 0.77 5.15; C11 0.13 -1.39 4.15; H12 -0.79 -1.92 3.84; H13 0.99 -1.90 3.71; H14 0.21 -1.40 5.25; H15 -1.75 -1.12 1.45; Ni(s) 1.31 -0.75 -0.03; Ni(s) -0.01 1.52 -0.02; Ni(s) -1.33 -0.75 0.03"}}, "run_times": ["a search for a fragment's poses with the learned potential PET-MAD (79 atoms): 1,150 s on 16 vCPUs (Intel Xeon).", "a search for a step's saddles with the learned potential PET-MAD (79 atoms): 797 s on 16 vCPUs (AMD EPYC).", "rev-vdW-DF2 search for a saddle and its ends in our DFT code, with the learned potential PET-MAD choosing the steps, 2 runs (79 atoms): 538 to 819 s each on 16 vCPUs (AMD EPYC).", "rev-vdW-DF2 relaxation of a slab in our DFT code (64 atoms): 78 s on 16 vCPUs (AMD EPYC).", "rev-vdW-DF2 single point on a slab in our DFT code, with a search for lower electronic states, 3 runs (64 to 79 atoms): 123 to 303 s each on 16 vCPUs (AMD EPYC, Intel Xeon).", "r²SCAN+rVV10 single point on a slab in our DFT code, with a search for lower electronic states, 2 runs (64 to 79 atoms): 859 to 1,228 s each on 16 vCPUs (AMD EPYC, Intel Xeon).", "optB88-vdW single point on a slab in our DFT code, with a search for lower electronic states, 2 runs (64 to 79 atoms): 390 to 463 s each on 16 vCPUs (Intel Xeon).", "RPBE single point on a slab in our DFT code, with a search for lower electronic states, 2 runs (64 to 79 atoms): 187 to 413 s each on 16 vCPUs (Intel Xeon).", "searches for saddles and their ends with a learned potential, and not DFT (79 atoms): 17 s on one shared H100.", "rev-vdW-DF2 force constants of an adsorbate by finite differences in our DFT code, 3 runs (79 atoms): 914 to 1,981 s each on 16 vCPUs (AMD EPYC, Intel Xeon)."]}